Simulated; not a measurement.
{"formula": "TlLaIn2Cl6", "space_group": "R3", "property": "spin–orbit splittings at the band edges", "method": {"name": "r²SCAN with spin–orbit coupling", "program": "dft", "known_error": "In our tests on 11 semiconductors with no atom heavier than tellurium, r²SCAN's split-off energies were typically 5% under the measured ones (in Carrier and Wei, arXiv:cond-mat/0403409), while its gaps are usually too narrow, and its spin splittings have had only one test against measurement (Sakano et al., arXiv:1205.3005)."}, "notes": ["The bands, and so the gap, were made self-consistent with spin–orbit coupling, with no atom moved.", "Coordinates of k are in the reciprocal axes of the conventional cell.", "The remaining notes are on the crystal's structure and ground state.", "Without spin–orbit coupling, the gap in r²SCAN+rVV10 of a halide of Tl or Pb is typically about 10% too narrow.", "With spin–orbit coupling a gap in r²SCAN+rVV10 is usually too narrow, so it needn't be nearer the real one than the gap without."], "caution": "The crystal's structure or ground state is in some doubt; see the notes after the results.", "values": {"r²SCAN_gap_without_the_coupling_eV": 3.25, "r²SCAN_gap_with_the_coupling_eV": 3.08, "valence_top_at": "zone-boundary point k = (0, 0, 1.5)", "conduction_bottom_at": "near k = (0.28, 0.46, 0.28)", "valence_spin_splitting_meV": 0, "valence_spin_splitting_coefficient_α_eV_Å": "under 0.05", "conduction_spin_splitting_meV": 160}, "structure": {"cell": {"a": 8.078, "c": 16.507}, "sites": [["Tl", "3a", 0, 0, 0], ["La", "3a", 0, 0, 0.467], ["In", "3a", 0, 0, 0.222], ["In", "3a", 0, 0, 0.7432], ["Cl", "9b", -0.0163, 0.5884, 0.1993], ["Cl", "9b", 0.0796, 0.4159, 0.0164]], "relaxed_in": "r²SCAN+rVV10", "starting_structure": "a calculated one from the Alexandria database"}, "ground_state": {"method": "r²SCAN+rVV10", "program": "dft", "energy_above_hull_meV_per_atom": 89, "magnetic_order": "none"}, "notes_on_the_results": {"notes": ["Without the coupling, neither edge is a threefold level that lies clear of the other bands, so no split-off energy is given.", "Spins at the valence edge: the band's two branches lie within 1 meV of each other. Near the zone-boundary point k = (0, 0, 1.5) they have no splitting that is linear in k, or one with a coefficient under 0.05 eV Å. The fit gives about 0.029, which is too small to be resolved here.", "Spins at the conduction edge: the band's two branches lie 163 meV apart. The edge is a valley away from the k-points at which time reversal makes them meet, so it has no linear coefficient. Of such points the band comes nearest to the edge at the zone-boundary point k = (0, 0.5, 1), 119 meV higher, near which its branches part by 2αk, with α of 0.84 eV Å roughly along [3 −1 2], 0.34 roughly along [3 0 −1], and 0.10 at right angles to both.", "The remaining notes are on the crystal's structure and ground state.", "The crystal's relaxation moved far from the starting structure."]}, "run_times": {"this_property": ["r²SCAN single point, 2 runs (10 atoms): 13 s (50 k-points) and 23 s (5×5×5 k-mesh) on 4 vCPUs (Intel Xeon).", "r²SCAN single point with band energies, 3 runs (10 atoms, 50 k-points): from 20 s (bands at 15 k-points) to 37 s (bands at 48 k-points) on 4 vCPUs (Intel Xeon), summing to 79 s.", "r²SCAN+SOC single point with band energies (10 atoms, 50 k-points, with a search for the band edges over many further k-points): 46 s on 16 vCPUs (Intel Xeon).", "Together these used 20 vCPU-minutes."]}}